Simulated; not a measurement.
{"formula": "SrMg6Zn6", "space_group": "Immm", "property": "relaxed structure and formation energy", "method": {"name": "r²SCAN", "program": "dft", "known_error": "On alloys and other crystals with few anions or none in our tests, it missed measured formation enthalpies by 0.05 eV per atom and volumes by 1.5% on average. Its competing phases and elements may have used any of our builds. Put on one zero, their energies agreed within 0.13 meV per atom in nine of ten, but about one magnetic run in fifty ended in another state."}, "notes": ["A learned potential took the relaxation's first steps, and DFT finished it. No distortion of lower symmetry was looked for, except any that an order of spins or orbitals brings, so the crystal may be unstable against one.", "The hull is built from a list of measured and predicted phases of these elements, in the same method. Most of those were relaxed by a learned potential and then loosely by DFT, which in a few left the potential's cell as it was.", "The states at the Fermi level are averaged over about 0.1 eV.", "A label such as Mg1 counts that element's sites, in the structure's order.", "The formation energy is relative to fcc Sr (ferromagnetic in r²SCAN, unlike the real metal; the moments lower that metal by about 8 meV per Sr atom), hcp Mg and hcp Zn.", "Our list of phases has no other structure of this formula, so none was compared."], "structure": {"cell": {"a": 5.388, "b": 9.553, "c": 9.65}, "sites": [["Sr", "2a", 0, 0, 0], ["Mg", "4g", 0, 0.351, 0], ["Mg", "4h", 0, 0.2982, 0.5], ["Mg", "4i", 0, 0, 0.3477], ["Zn", "4j", 0.5, 0, 0.2251], ["Zn", "8k", 0.25, 0.25, 0.25]], "relaxed_in": "r²SCAN", "before_relaxation": {"source": "a calculated one from the Alexandria database", "space_group": "Immm", "cell": {"a": 5.513, "b": 9.596, "c": 9.706}, "sites": [["Sr", "2a", 0, 0, 0], ["Mg", "4g", 0, 0.3506, 0], ["Mg", "4h", 0, 0.2971, 0.5], ["Mg", "4i", 0, 0, 0.3484], ["Zn", "4j", 0.5, 0, 0.2265], ["Zn", "8k", 0.25, 0.25, 0.25]]}}, "values": {"formation_energy_eV_per_atom": -0.143, "energy_above_hull_meV_per_atom": 11, "cohesive_energy_eV_per_atom": 1.75, "band_gap_eV": 0.0, "states_at_fermi_level_per_eV_per_atom": 0.31, "unenhanced_sommerfeld_coefficient_mJ_per_K2_per_mol_of_atoms": 0.73, "density_g_per_cm3": 4.18, "volume_Å3_per_atom": 19.1, "magnetic_order": "none", "dimensions_of_bonding": 3, "is_polar": false, "nearest_neighbours_Å": {"Zn–Zn": 2.69, "Mg–Zn": 2.8, "Mg–Mg": 2.85, "Sr–Mg": 3.31}, "neighbours": {"Sr": "8 Mg (4 at 3.31, 2 at 3.35 and 2 at 3.36 Å) and 12 Zn (4 at 3.46 and 8 at 3.65 Å)", "Mg1": "7 Mg (1 at 2.85, 2 at 3.05 and 4 at 3.38 Å), 6 Zn (4 at 2.93 and 2 at 3.01 Å) and 1 Sr at 3.35 Å", "Mg2": "6 Zn (4 at 2.80 and 2 at 2.90 Å), 4 Mg (2 at 3.05 and 2 at 3.21 Å) and 2 Sr at 3.31 Å [distorted icosahedron]", "Mg3": "6 Zn (4 at 2.90 and 2 at 2.94 Å), 7 Mg (1 at 2.94, 2 at 3.21 and 4 at 3.38 Å) and 1 Sr at 3.36 Å", "Zn1": "4 Zn at 2.75 Å, 6 Mg (2 at 2.90, 2 at 2.94 and 2 at 3.01 Å) and 2 Sr at 3.46 Å [distorted icosahedron]", "Zn2": "4 Zn (2 at 2.69 and 2 at 2.75 Å), 6 Mg (2 at 2.80, 2 at 2.90 and 2 at 2.93 Å) and 2 Sr at 3.65 Å [icosahedron]"}, "lowest_mixture_of_other_formulas": [{"formula": "SrMg9Zn2", "space_group": "I4_1/amd", "share_of_atoms": 0.437, "formation_energy_eV_per_atom": -0.096, "structure_is_from": "Alexandria"}, {"formula": "SrMgZn5", "space_group": "Pnma", "share_of_atoms": 0.283, "formation_energy_eV_per_atom": -0.232, "structure_is_by_analogy": true}, {"formula": "MgZn2", "space_group": "P6_3/mmc", "share_of_atoms": 0.279, "formation_energy_eV_per_atom": -0.165, "structure_is_from": "the Materials Project"}], "energy_above_that_mixture_meV_per_atom": 11}, "notes_on_the_results": {"notes": ["The relaxed crystal is itself among the listed phases, one from Alexandria.", "No lower state came from starting with parallel spins."]}, "run_times": {"relaxation_and_ground_state": ["The learned potential PET-MAD, first guess at the structure, which DFT may not use (13 atoms): 10 s on 4 vCPUs (Intel Xeon).", "r²SCAN single point, 4 runs (13 atoms): from 13 s (144 k-points, light settings) to 21 s (144 k-points, spin-polarised, light settings) on 4 vCPUs (AMD EPYC), summing to 72 s.", "r²SCAN single point (13 atoms, 360 k-points): 11 s on 16 vCPUs (AMD EPYC).", "r²SCAN relaxation (13 atoms, 160 k-points, 4 steps): 10 s on 16 vCPUs (AMD EPYC).", "r²SCAN single point with band energies (13 atoms, 160 k-points, bands at 145 k-points): 10 s on 16 vCPUs (AMD EPYC).", "Together these used 14 vCPU-minutes."]}}